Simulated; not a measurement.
{"material": "amorphous Zn₅₈Sn₄₂ oxide", "family": "amorphous oxide semiconductors", "design": {"base": "Sn", "second": "Zn", "second_percent": 58, "third": null, "third_percent": 0, "fourth": null, "fourth_percent": 0}, "nominal_atomic_percent": {"O": 58.68, "Sn": 17.36, "Zn": 23.97}, "method": "One cell of this glass, which learned potentials quenched from the melt and DFT then relaxed. One cell's values scatter about the glass's. Springs kept the hot anions from pairing. So fast a quench leaves more disorder than a real glass has, and the composition may really crystallise or unmix. VASP then calculated the cells in r²SCAN+rVV10 at one k-point, without spin. A cell counts as relaxed if no force is over 0.15 eV/Å. A learned potential proposes how the ions follow a strain or a field, and directions in which it slides are pinned. That can leave one cell's modulus a fifth too high. The moduli are Voigt's averages, an upper bound. Neighbours are counted within 1.32 times the cation's usual distance to its three nearest anions, and their means are over the cations. The mean bond length averages each kind of bond's median. The formation energy is from the elements' crystals and molecules, whose runs had their own cutoff and k-meshes, with no correction. The electrons' responses are plain r²SCAN's. ε∞ is from our DFT code, by perturbation theory on a 3×3×3 mesh, with the cells as VASP had relaxed them. The ions' part of κ is VASP's, with Born charges from a finite field at one k-point. The spectrum is VASP's, of independent electrons on a 3×3×3 mesh, with the empty bands raised by HSE06's shift. Tauc's line is fitted where α is 30,000 to 200,000 per cm, and no gap is given where it ends well below the cells' lowest transitions. The index is at 633 nm, from our DFT code's ε∞, with that spectrum's dispersion.", "check_against_measurements": {"summary": "Against measurements on dense films and bulk glasses of oxides and oxynitrides, this method's mean error, and its root-mean-square error in a change, were: density 1% low and 5% (45 cases); Young's modulus 18% low and 21% (29 cases); index 1% high and 3% (34 cases); dielectric constant κ 3% low and 37% (76 cases); Tauc gap 13% low and 23% (31 cases, and 1 with no value). Over amorphous materials of all sorts, they were 1% high and 2% for 50 bond lengths, and 1% high and 13% for 53 coordination numbers. No formation energy or thermal conductivity was compared. Those cases had ε∞ from VASP's finite field at one k-point, so the index and κ with our DFT code's ε∞ haven't been compared with measurements.", "properties": {"density": {"bar": "met", "least_change_taken_as_resolved": "12%"}, "Young's modulus": {"bar": "missed, with an error in a change of 21% (23% among films), against a bar of 11% and 64% for predicting no change", "least_change_taken_as_resolved": "26%"}, "refractive index": {"bar": "missed, with an error in a change of 4.1% among films, against a bar of 3.5% and 19% for predicting no change", "least_change_taken_as_resolved": "7%"}, "dielectric constant κ": {"bar": "missed, with an error in a change of 37% (45% among films), against a bar of 15% and 90% for predicting no change", "least_change_taken_as_resolved": "57%"}, "mean bond length": {"bar": "missed, with an error in a change of 2.7% among films, against a bar of 2% and 22% for predicting no change", "least_change_taken_as_resolved": "4%"}, "mean coordination number": {"bar": "missed, with an error in a change of 13% (15% among films), against a bar of 10% and 69% for predicting no change", "least_change_taken_as_resolved": "17%"}}}, "atoms_in_the_cell": {"O": 58, "Sn": 17, "Zn": 24}, "density_g_per_cm3": 6.264, "youngs_modulus_gpa": 122.613, "mean_coordination": 5.098, "mean_bond_length_angstrom": 2.041, "formation_energy_ev_per_atom": -1.692, "static_dielectric_constant": 14.145, "refractive_index": 2.129, "bulk_modulus_gpa": 125.2, "shear_modulus_gpa": 45.862, "electronic_dielectric_constant": 4.293, "hse06_gap_between_levels_at_gamma_ev": 2.321, "failures": [], "structure_from_the_learned_potential": {"cubic_cell_side_angstrom": 10.635, "positions_angstrom": {"O": [[1.458, 5.16, 4.671], [0.29, 8.032, 3.997], [10.28, 2.744, 1.887], [1.374, 5.653, 7.565], [7.171, 0.302, 4.73], [4.348, 4.41, 5.842], [7.177, 3.305, 5.549], [10.057, 3.512, 7.79], [4.374, 1.062, 5.712], [6.293, 9.948, 7.485], [3.455, 2.201, 0.595], [6.063, 0.01, 10.085], [3.939, 3.792, 9.114], [3.238, 6.41, 10.344], [2.61, 8.506, 2.539], [6.462, 5.624, 4.019], [9.035, 6.511, 8.555], [5.584, 8.16, 1.401], [0.449, 8.341, 6.884], [2.871, 7.548, 5.521], [7.731, 3.319, 2.833], [4.789, 0.451, 2.38], [3.258, 9.296, 7.709], [3.22, 9.68, 10.579], [10.123, 0.22, 4.205], [1.072, 4.449, 10.349], [6.632, 7.107, 6.363], [1.147, 8.154, 9.355], [9.411, 5.56, 2.903], [2.122, 4.176, 2.182], [0.887, 6.598, 1.792], [8.818, 8.867, 6.014], [2.173, 2.333, 4.201], [10.522, 9.279, 1.632], [5.202, 8.602, 4.801], [1.594, 0.772, 2.177], [6.328, 2.158, 8.065], [8.599, 9.637, 9.515], [9.006, 0.732, 7.125], [8.342, 0.591, 1.55], [5.953, 7.907, 9.435], [9.859, 3.085, 4.853], [0.606, 0.62, 9.884], [6.437, 2.914, 0.618], [6.793, 5.89, 1.438], [1.896, 10.18, 5.003], [9.193, 4.379, 0.221], [8.066, 8.435, 3.286], [4.017, 6.456, 7.501], [2.012, 3.225, 6.695], [6.419, 5.349, 9.463], [3.835, 5.99, 3.683], [9.409, 5.544, 5.766], [8.7, 1.765, 9.739], [4.56, 4.873, 1.167], [8.771, 7.555, 0.538], [1.041, 0.632, 7.236], [4.738, 3.056, 3.362]], "Sn": [[0.177, 4.647, 1.579], [3.166, 4.611, 7.529], [7.469, 0.545, 8.623], [3.113, 4.087, 4.073], [5.204, 6.541, 0.111], [8.287, 4.563, 4.405], [8.458, 2.524, 0.98], [6.026, 4.218, 2.315], [10.472, 10.1, 6.111], [0.3, 4.256, 6.174], [2.177, 7.551, 7.549], [1.986, 6.941, 3.742], [1.098, 9.806, 3.178], [6.893, 9.155, 5.782], [2.962, 4.188, 0.251], [4.862, 6.56, 5.467], [9.661, 7.564, 2.371]], "Zn": [[9.82, 8.078, 9.488], [9.473, 7.183, 6.695], [5.567, 2.541, 6.329], [8.364, 10.404, 3.248], [5.994, 3.491, 9.346], [5.455, 0.972, 4.088], [9.738, 10.549, 0.296], [6.95, 6.718, 8.181], [6.58, 7.302, 2.855], [2.414, 1.395, 5.959], [2.182, 0.744, 0.308], [4.167, 9.404, 1.692], [3.252, 1.704, 2.583], [8.046, 5.852, 10.571], [7.121, 8.965, 0.108], [0.32, 2.028, 3.526], [8.385, 1.878, 5.747], [10.205, 4.874, 9.092], [5.281, 1.289, 0.629], [1.701, 10.07, 8.776], [4.779, 9.479, 9.0], [2.091, 7.857, 0.428], [3.651, 9.595, 5.706], [10.382, 1.748, 8.478]]}}, "structure_relaxed_by_dft": {"cubic_cell_side_angstrom": 10.617, "positions_angstrom": {"O": [[1.454, 5.146, 4.664], [0.28, 8.006, 4.0], [10.261, 2.726, 1.88], [1.369, 5.642, 7.558], [7.165, 0.318, 4.718], [4.332, 4.401, 5.829], [7.162, 3.304, 5.557], [10.03, 3.51, 7.776], [4.367, 1.052, 5.702], [6.287, 9.919, 7.461], [3.456, 2.201, 0.607], [6.061, 0.007, 10.068], [3.935, 3.768, 9.101], [3.225, 6.39, 10.302], [2.59, 8.485, 2.522], [6.438, 5.607, 4.022], [9.017, 6.5, 8.549], [5.558, 8.142, 1.403], [0.46, 8.323, 6.868], [2.868, 7.522, 5.515], [7.721, 3.308, 2.834], [4.792, 0.449, 2.377], [3.259, 9.28, 7.689], [3.218, 9.671, 10.542], [10.108, 0.219, 4.202], [1.068, 4.427, 10.327], [6.625, 7.092, 6.34], [1.147, 8.143, 9.343], [9.398, 5.539, 2.914], [2.116, 4.175, 2.18], [0.869, 6.585, 1.777], [8.809, 8.852, 6.006], [2.173, 2.329, 4.194], [10.475, 9.269, 1.648], [5.196, 8.578, 4.768], [1.591, 0.76, 2.171], [6.31, 2.138, 8.053], [8.602, 9.627, 9.493], [8.998, 0.727, 7.118], [8.304, 0.588, 1.533], [5.959, 7.903, 9.423], [9.841, 3.074, 4.852], [0.61, 0.636, 9.87], [6.422, 2.919, 0.623], [6.785, 5.886, 1.435], [1.896, 10.155, 4.991], [9.169, 4.382, 0.231], [8.039, 8.421, 3.301], [4.022, 6.443, 7.495], [2.008, 3.217, 6.693], [6.392, 5.344, 9.431], [3.83, 5.982, 3.664], [9.397, 5.541, 5.754], [8.679, 1.783, 9.716], [4.544, 4.878, 1.175], [8.746, 7.553, 0.543], [1.048, 0.635, 7.229], [4.742, 3.041, 3.361]], "Sn": [[0.171, 4.632, 1.574], [3.166, 4.602, 7.524], [7.465, 0.537, 8.602], [3.112, 4.079, 4.061], [5.191, 6.535, 0.102], [8.27, 4.55, 4.407], [8.439, 2.524, 0.975], [6.018, 4.218, 2.309], [10.459, 10.083, 6.108], [0.301, 4.247, 6.167], [2.185, 7.535, 7.547], [1.98, 6.926, 3.743], [1.086, 9.785, 3.176], [6.887, 9.138, 5.751], [2.958, 4.178, 0.251], [4.859, 6.54, 5.452], [9.628, 7.541, 2.38]], "Zn": [[9.808, 8.067, 9.476], [9.466, 7.174, 6.681], [5.549, 2.538, 6.322], [8.351, 10.392, 3.229], [5.999, 3.479, 9.324], [5.459, 1.013, 4.073], [9.73, 10.536, 0.295], [6.946, 6.724, 8.162], [6.549, 7.296, 2.858], [2.415, 1.392, 5.956], [2.187, 0.751, 0.307], [4.154, 9.392, 1.689], [3.248, 1.685, 2.592], [8.025, 5.852, 10.535], [7.118, 8.96, 0.129], [0.322, 2.019, 3.52], [8.368, 1.854, 5.719], [10.183, 4.876, 9.076], [5.282, 1.287, 0.628], [1.704, 10.057, 8.765], [4.776, 9.47, 8.974], [2.082, 7.833, 0.437], [3.659, 9.587, 5.691], [10.368, 1.754, 8.461]]}}, "run_times": ["r²SCAN response to a field in our DFT code, 4 runs (99 to 102 atoms): 29 to 34 s each on one H100."]}